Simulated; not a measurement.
{"formula": "NbPdTe2", "space_group": "P2_1/c", "property": "plasma frequency and Fermi velocity", "method": {"name": "r²SCAN+rVV10", "program": "The DFT code and BoltzTraP2 26.3.1", "known_error": "In our tests on 28 metals, its plasma frequencies missed the measured ones by 13% in the median and were mostly too high, most of all in the magnets Fe and FeSn, at 1.7 and 2.6 times the measured."}, "notes": ["BoltzTraP2 interpolated the bands from 8130 irreducible k-points. The sums over the Fermi surface are at 300 K, without spin–orbit coupling. The plasma frequency is Drude's, unscreened. All electrons are taken to have one mean free path λ, which isn't calculated. Correlations that make electrons heavier are left out."], "values": {"plasma_frequency_eV": 1.56, "rms_fermi_velocity_1e5_m_per_s": 2.57, "resistivity_times_mean_free_path_1e-16_ohm_m2": 56.2, "lowest_plasma_frequency_eV": 0.91, "highest_plasma_frequency_eV": 2.24, "resistivity_times_mean_free_path_along_best_axis_1e-16_ohm_m2": 30.7, "resistivity_times_mean_free_path_along_worst_axis_1e-16_ohm_m2": 122}, "structure": {"cell": {"a": 8.364, "b": 6.389, "c": 8.36, "beta": 118.51}, "sites": [["Pd", "4e", 0.1292, 0.1443, 0.0591], ["Nb", "4e", 0.0224, 0.5199, 0.8093], ["Te", "4e", 0.2238, 0.7311, 0.1398], ["Te", "4e", 0.326, 0.2406, 0.4071]], "relaxed_in": "r²SCAN+rVV10", "starting_structure": "a calculated one from the Alexandria database"}, "ground_state": {"method": "r²SCAN+rVV10", "program": "dft", "energy_above_hull_meV_per_atom": 26, "magnetic_order": "none"}, "notes_on_the_results": {"notes": ["The plasma frequency is 2.24 eV along b, 1.20 at 9° from the normal to the ab plane and 0.91 at 9° from a, with a root mean square of 1.56. On their own k-mesh, these sums have 0.35 states per eV and atom at the Fermi level.", "The resistivity times λ is 30.7 × 10⁻¹⁶ Ω m² along b, 79.4 at 3° from the normal to the ab plane and 122 at 3° from a, with a harmonic mean of 56.2."]}, "run_times": {"this_property": ["r²SCAN+rVV10 single point with band energies, 21 runs (16 atoms, 120 k-points): from 20 s (bands at 65 k-points) to 1.7 min (bands at 1,016 k-points) on 16 vCPUs (AMD EPYC), summing to 22 min.", "BoltzTraP2, band interpolation and Boltzmann transport, 5 runs (16 atoms, 5 bands): from 2 s (65 irreducible k-points) to 40 s (2,856 irreducible k-points) on 4 vCPUs (AMD EPYC), summing to 53 s.", "BoltzTraP2, band interpolation and Boltzmann transport (16 atoms, 5 bands, 8,130 irreducible k-points): 2.7 min on 32 vCPUs (Intel Xeon).", "Together these used 7.3 vCPU-hours."]}}